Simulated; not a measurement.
{"formula": "Ba3CaGe2O6", "space_group": "P-3m1", "property": "band gap under pressure", "method": {"name": "r²SCAN, from cells of slightly less and more volume with the shape and atoms relaxed, at 0 K", "program": "dft", "known_error": "In our tests of r²SCAN on nine mostly stiff crystals without moments, the gap's dE/d ln V was on average 1.0 eV from the measured one and its dE/dP 7 meV per GPa, though a soft crystal's error per GPa can be many times that."}, "notes": ["The remaining notes are on the crystal's structure and ground state.", "The gap in r²SCAN is typically 20 to 30% too narrow, by our tests."], "caution": "Some of these results are doubtful; see the notes after them.", "structure": {"cell": {"a": 5.935, "c": 6.988}, "sites": [["Ba", "1a", 0, 0, 0], ["Ba", "2d", "1/3", "2/3", 0.357], ["Ca", "1b", 0, 0, 0.5], ["Ge", "2d", "1/3", "2/3", 0.8306], ["O", "6i", 0.1782, 0.8218, 0.6976]], "relaxed_in": "r²SCAN", "starting_structure": "a guess, made by putting other elements into another crystal's structure, and relaxing or resizing it with learned potentials"}, "values": {"gap_slope_with_pressure_meV_per_GPa": 3.9, "gap_slope_with_log_volume_eV": -0.29, "least_direct_gap_slope_with_log_volume_eV": -0.23, "hydrostatic_bulk_modulus_GPa": 74.0}, "ground_state": {"method": "r²SCAN", "program": "dft", "energy_above_hull_meV_per_atom": 0, "band_gap_eV": 2.49, "magnetic_order": "none"}, "notes_on_the_results": {"notes": ["With 2% less and more volume (steps of 0.02 in ln V), and the shape and atoms relaxed, the pressure changes by +1.55 and −1.41 GPa, which is a bulk modulus of 74.0 GPa. Each 1% of volume changes a by 0.31% and c by 0.38%.", "The r²SCAN gap changes by +5 meV when squeezed and by −6 meV when stretched, so dE/d ln V is −0.29 eV and dE/dP is 3.9 meV per GPa.", "The least direct gap changes by +4 meV when squeezed and by −5 meV when stretched, so its dE/d ln V is −0.23 eV and its dE/dP is 3.2 meV per GPa.", "A slope of under 1 eV in the volume is within the method's error, so even its sign is unsure."]}, "run_times": {"this_property": ["r²SCAN relaxation in a fixed cell, 5 runs (12 atoms, 243 k-points): from 10 s to 12 s (both of those: 4 steps) on 16 vCPUs (AMD EPYC), summing to 55 s.", "r²SCAN single point with band energies, 3 runs (12 atoms, 4×4×4 k-mesh): from 13 s to 15 s (both of those: bands at 51 k-points) on 4 vCPUs (AMD EPYC), summing to 41 s.", "Together these used 17 vCPU-minutes."]}}